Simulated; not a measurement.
{"formula": "Sc3Co2Al", "space_group": "P4/mmm", "property": "magnetocrystalline anisotropy and orbital moments", "method": {"name": "r²SCAN with spin–orbit coupling, in the projected form, by second variation, summed by tetrahedra", "program": "dft", "known_error": "On 20 ferromagnetic metals in our tests, given their measured structures and orders, it had the measured easy direction for 16 and the anisotropy constant within a factor of two for 10, but another order can reverse its sign. r²SCAN has no unique form for spins that can tilt. On 60 random magnets with small cells, in the DFT code but with smearing, older PAW data and coarser k-meshes, the spin–orbit part in its multicollinear form, which we trust less, differed from the projected form's by a median of 21%, and had the other sign for 6. In the projected form, second variation came within 10% of self-consistent runs for 56 of the 58 of those that had both."}, "notes": ["The anisotropy is for 0 K, and includes the dipolar energy. We haven't tested the orbital moments against measurements.", "An element's sites are numbered as they come in the structure.", "The remaining notes are on the crystal's structure and ground state.", "r²SCAN can give a metal moments that are too large, or that the real one lacks, and can choose the wrong order."], "values": {"anisotropy_constant_MJ_per_m3": -0.04, "anisotropy_energy_meV_per_magnetic_atom": -0.013, "easy_plane_at_right_angles_to": "c", "direction_is_clear_of_the_k_point_error": true, "orbital_moments_μB": {"spins along c": {"Sc1": -0.009, "Sc2": -0.006, "Co": 0.045}, "spins along a": {"Sc1": -0.009, "Sc2": -0.004, "Co": 0.047}}}, "structure": {"cell": {"a": 3.215, "c": 9.835}, "sites": [["Sc", "1a", 0, 0, 0], ["Sc", "2g", 0, 0, 0.3105], ["Co", "2h", 0.5, 0.5, 0.1642], ["Al", "1d", 0.5, 0.5, 0.5]], "relaxed_in": "r²SCAN", "starting_structure": "a calculated one from the Alexandria database"}, "ground_state": {"method": "r²SCAN", "program": "dft", "energy_above_hull_meV_per_atom": 0, "magnetic_order": "antiferromagnetic"}, "notes_on_the_results": {"notes": ["In the calculated order, spins are parallel out to 6.43 Å, and opposed in all of the Co–Co pairs at 6.61 Å and in none at 7.19 Å. The real crystal's pattern can be another.", "Spin–orbit coupling is added to the collinear state by second variation. In r²SCAN the spin moments within atomic spheres are Sc1 ±0.34, Sc2 ±0.17, Co ±1.35 μB. The magnetic atoms are taken to be those of Co.", "The spins lie in the plane at right angles to c. Along c they cost 0.0125 meV per magnetic atom more, so K = −0.0395 MJ/m³, to within about 0.0013 from the k-points and how they are summed.", "In meV per magnetic atom, the energy along a less that along c is made of −0.0079 from spin–orbit coupling in second variation with smearing, −0.0008 from removing the smearing and −0.0039 from the dipolar fields between the atoms (without a sample's shape). Half the change in each element's spin–orbit energy is Sc +0.0054, Co −0.0132, Al −0.0001. That splits what two elements cause together equally between them, and would add up to the first part if second order were exact.", "Orbital moments are means over a site's atoms, projected on orthogonalised (Löwdin) atomic orbitals, in second variation, and positive where parallel to the atom's spin.", "The dipolar part is summed over the spin density of the run without spin–orbit coupling. It leaves out each atom's field on itself, taking an atom to be all the points that lie nearest to it. With touching spheres as the atoms, it would be −0.0034 meV per magnetic atom, in place of −0.0039.", "In its projected form, r²SCAN sees the spin density only along the direction that is being tested, so a tilt of the spins away from that direction has no exchange field.", "The finest k-mesh has 1,568 points. The directions' energies are summed on it by tetrahedra, which have no smearing but converge more slowly with the k-mesh. The density, the spin and orbital moments and the elements' shares have a Gaussian smearing of 0.1 eV. The PAW data and the cutoff, of 561 eV, are the defaults of the DFT code."]}, "run_times": {"this_property": ["r²SCAN single point (12 atoms, 196 k-points, spin-polarised): 25 s on 4 vCPUs (Intel Xeon).", "NumPy and SciPy, dipolar sum over the spin density: 7 s on 4 vCPUs (Intel Xeon).", "r²SCAN single point with force-theorem magnetic anisotropy, continued from the converged state, 2 runs (12 atoms, 196 k-points, spin-polarised): 86 s and 5.2 min (1,568-point k-mesh for the non-self-consistent bands) on 4 vCPUs (Intel Xeon).", "Together these used 29 vCPU-minutes."]}}